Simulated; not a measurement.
{"formula": "CaPbSiO5", "space_group": "C2/c", "property": "relaxed structure and formation energy", "method": {"name": "r²SCAN", "program": "dft", "known_error": "On oxides and halides in our tests, it missed measured formation enthalpies by 0.07 eV per atom and volumes by 1% on average. Its competing phases and elements may have used any of our builds. Put on one zero, their energies agreed within 0.13 meV per atom in nine of ten, but about one magnetic run in fifty ended in another state."}, "notes": ["A learned potential took the relaxation's first steps, and DFT finished it. No distortion of lower symmetry was looked for, except any that an order of spins or orbitals brings, so the crystal may be unstable against one.", "The values with spin–orbit coupling rest on a further run, with no atom moved. All the others leave it out. In our tests on four compounds of Pb, formation energies lay 0.12 eV per atom below measured enthalpies on average without the coupling, and 0.03 below with it.", "The hull is built from a list of measured and predicted phases of these elements, in the same method. Most of those were relaxed by a learned potential and then loosely by DFT, which in a few left the potential's cell as it was.", "Without spin–orbit coupling, which lowers free atoms of Tl, Pb, Bi and Po, the cohesive energy is too high.", "A label such as O1 counts that element's sites, in the structure's order.", "The formation energy is relative to fcc Ca, fcc Pb, diamond Si and O₂ molecules.", "Our list of phases has no other structure of this formula, so none was compared.", "The gap in r²SCAN is typically 20 to 30% too narrow, by our tests."], "values": {"formation_energy_eV_per_atom": -2.384, "energy_above_hull_meV_per_atom": 25, "cohesive_energy_eV_per_atom": 5.36, "band_gap_eV": 2.39, "gap_is_direct": false, "least_direct_gap_eV": 2.49, "density_g_per_cm3": 5.67, "volume_Å3_per_atom": 13.01, "magnetic_order": "none", "formation_energy_with_spin_orbit_eV_per_atom": -2.352, "band_gap_with_spin_orbit_eV": 2.41, "least_direct_gap_with_spin_orbit_eV": 2.51, "dimensions_of_bonding": 3, "is_polar": false, "nearest_neighbours_Å": {"Si–O": 1.64, "Pb–O": 2.04, "Ca–O": 2.24}, "neighbours": {"Ca": "9 O (5 at 2.24 to 2.44 and 4 at 2.90 to 3.13 Å) and 1 Si at 3.07 Å", "Pb": "6 O (2 at 2.04 and 4 at 2.22 Å) [PbO₆ octahedron, angles 84 to 96°]", "Si": "4 O at 1.64 Å [SiO₄ tetrahedron, angles 103 to 113°]", "O1": "2 Pb at 2.04 Å and 1 Ca at 2.24 Å", "O2": "1 Si at 1.64 Å, 1 Pb at 2.22 Å and 2 Ca at 2.44 and 2.90 Å", "O3": "1 Si at 1.64 Å, 1 Pb at 2.22 Å and 2 Ca at 2.41 and 3.13 Å"}, "shortest_distances_of_other_pairs_Å": {"Pb–Si": 3.43, "Ca–Pb": 3.47, "Pb–Pb": 3.64}, "lowest_mixture_of_other_formulas": [{"formula": "CaSiO3", "space_group": "P-1", "share_of_atoms": 0.625, "formation_energy_eV_per_atom": -3.277, "structure_is_from": "the Materials Project"}, {"formula": "PbO2", "space_group": "P4_2/mnm", "share_of_atoms": 0.375, "formation_energy_eV_per_atom": -0.964, "structure_is_from": "the Materials Project"}], "energy_above_that_mixture_meV_per_atom": 25}, "structure": {"cell": {"a": 6.778, "b": 9.124, "c": 7.284, "beta": 112.47}, "sites": [["Ca", "4e", 0, 0.3455, 0.25], ["Pb", "4a", 0, 0, 0], ["Si", "4e", 0, 0.6819, 0.25], ["O", "4e", 0, 0.1001, 0.25], ["O", "8f", 0.1212, 0.215, 0.6403], ["O", "8f", 0.1627, 0.4305, 0.9152]], "relaxed_in": "r²SCAN", "before_relaxation": {"source": "a calculated one from the Alexandria database", "space_group": "C2/c", "cell": {"a": 6.868, "b": 9.205, "c": 7.413, "beta": 112.45}, "sites": [["Ca", "4e", 0, 0.3458, 0.25], ["Pb", "4a", 0, 0, 0], ["Si", "4e", 0, 0.6824, 0.25], ["O", "4e", 0, 0.1008, 0.25], ["O", "8f", 0.1214, 0.2152, 0.6407], ["O", "8f", 0.1619, 0.4313, 0.913]]}}, "notes_on_the_results": {"notes": ["Through its 9 O, Ca shares edges with 4 Ca, 4 Pb and 3 Si, and corners with 2 Pb and 2 Si. Through its 6 O, Pb shares edges with 4 Ca, and corners with 2 Ca, 2 Pb (Pb–O–Pb 127°) and 4 Si. Through its 4 O, Si shares edges with 3 Ca, and corners with 2 Ca and 4 Pb.", "No moments survive from a start with parallel spins.", "The band gap is indirect, from the zone-boundary point k = (0.5, 0.5, 0) to Γ. The least direct gap lies at Γ. Here k is in the reciprocal axes of the conventional cell."]}, "run_times": {"relaxation_and_ground_state": ["The learned potential PET-MAD, first guess at the structure, which DFT may not use (16 atoms): 11 s on 4 vCPUs (AMD EPYC).", "r²SCAN single point, 2 runs (16 atoms): 10 s (30 k-points) and 22 s (48 k-points, spin-polarised) on 4 vCPUs (Intel Xeon).", "r²SCAN single point (16 atoms, 192 k-points): 10 s on 16 vCPUs (Intel Xeon).", "r²SCAN relaxation (16 atoms, 48 k-points, 5 steps): 11 s on 16 vCPUs (Intel Xeon).", "r²SCAN single point with band energies (16 atoms, 48 k-points, bands at 117 k-points): 15 s on 16 vCPUs (Intel Xeon).", "r²SCAN single point with band energies (16 atoms, 48 k-points, bands at 37 k-points): 18 s on 4 vCPUs (Intel Xeon).", "r²SCAN+SOC single point with band energies (16 atoms, 30 k-points, bands at 12 k-points): 14 s on 16 vCPUs (Intel Xeon).", "Together these used 17 vCPU-minutes."]}}